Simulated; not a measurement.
{"formula": "YCrO4", "space_group": "I4_1/amd", "property": "relaxed structure and ground state", "method": {"name": "SCAN", "program": "VASP 6.6.1", "in_general": "The crystal is relaxed with density functional theory in VASP, a plane-wave PAW code, using SCAN, a meta-GGA functional, with spin. DFT starts from a learned potential's guess (PET-MAD or PET-OMat) where that lies near the starting structure, and from the starting structure too where the guess goes far. A few collinear magnetic orders are tried wherever a moment survives, and the relaxation keeps the starting symmetry unless such an order lowers it. All this is at 0 K, for perfectly ordered crystals, without zero-point energy, spin–orbit coupling, a Hubbard U or long-range dispersion forces. VASP gives the energies, forces and stresses, and our own optimiser moves the atoms and the cell, with the stress corrected for the finite cutoff.", "caveats": ["The ground state's runs didn't search the filling of the open d or f shell, so a state of lower energy, perhaps with a gap, may have been missed."]}, "values": {"volume_Å3_per_atom": 13.1, "density_g_per_cm3": 4.33, "formation_energy_eV_per_atom": -2.864, "band_gap_eV": 0.0, "magnetic_order": "ferromagnetic", "net_spin_moment_μB_per_formula_unit": 1.0, "largest_atomic_spin_moment_μB": 0.8}, "structure": {"origin_choice": 2, "cell": {"a": 7.106, "c": 6.228}, "sites": [["Y", "4a", 0, 0.75, 0.125], ["Cr", "4b", 0, 0.25, 0.375], ["O", "16h", 0, 0.0663, 0.2026]], "relaxed_in": "SCAN", "starting_structure": "a measured one from the Crystallography Open Database", "before_relaxation": {"space_group": "I4_1/amd", "origin_choice": 2, "cell": {"a": 7.112, "c": 6.251}, "sites": [["Y", "4a", 0, 0.75, 0.125], ["Cr", "4b", 0, 0.25, 0.375], ["O", "16h", 0, 0.068, 0.207]]}}, "measured": ["Measured at an unlisted temperature: a = 7.112 Å and c = 6.251 Å (Comptes Rendus Hebdomadaires des Seances de l'Academie des Sciences 259, 411, 1964; COD 1008143). The relaxed volume is 0.5% smaller. In the measured cell, the relaxed fractional coordinates put every atom within 0.03 Å of its measured place."], "notes_on_the_results": {"notes": ["Relaxed YCrO₄: space group I4_1/amd, 12 atoms in the primitive cell, 13.10 Å³ per atom, 4.33 g/cm³", "Neighbours: Y has 8 O (4 at 2.30 and 4 at 2.42 Å) [distorted YO₈ triangular dodecahedron]. Cr has 4 O at 1.69 Å [CrO₄ tetrahedron, angles 101 to 114°]. O has 1 Cr at 1.69 Å and 2 Y at 2.30 and 2.42 Å. The shortest Y–Cr distance is 3.11 Å, Y–Y 3.88 Å and Cr–Cr 3.88 Å.", "Formation energy: −2.864 eV per atom, from hcp Y (space group P6_3/mmc, ferromagnetic in SCAN, unlike the real metal), antiferromagnetic bcc Cr (space group Im-3m) and O₂ molecules.", "Magnetism: ferromagnetic, with a net moment of 1.00 μB per formula unit (μ₀M = 0.148 T). The moments within atomic spheres, whose radii are about 0.4 of each atom's shortest bond and so grow with it, are Cr 0.80 μB.", "This is the lowest state found from 18 collinear starts. On the structure relaxed from parallel spins, rougher runs with fewer k-points give the states these energies in meV per Cr, by the share of Cr–Cr pairs that are opposed: parallel, 0; 1/4 at 3.88 Å, 3/4 at 5.87 Å and half at 7.10 Å, +15.1; 1/4 at 3.88 Å, 1/4 at 5.87 Å and half at 7.10 Å, +16.6; half at 3.88 Å, half at 5.87 Å and all at 7.10 Å, +17.9; all at 3.88 Å, all at 5.87 Å and none at 7.10 Å, +21. The list leaves out further states, from +21 up.", "The starting symmetry leaves electrons in a partly filled degenerate level, so strains that split it were tried too, and led to this state. The crystal then relaxed back to that symmetry, or nearly.", "Band gap (SCAN): none, so it is a metal. The density of states at the Fermi level, averaged over about 0.1 eV, is 0.42 per eV per atom. Its spin polarisation is 100%, in favour of the majority spin. It is a half-metal: the minority spin has a gap of 3.08 eV, with the Fermi level 2.44 eV above the gap's lower edge."]}, "run_times": {"this_calculation": ["VASP, SCAN single point, 14 runs (12 atoms, light settings): from 2.9 min (5×5×5 k-mesh) to 9.4 min (5×5×5 k-mesh, spin-polarised) on 4 vCPUs (AMD EPYC), summing to 99 min.", "VASP, SCAN single point, 10 runs (spin-polarised): from 6.7 min (24 atoms, 36 k-points, light settings) to 38 min (48 atoms, 32 k-points, light settings) on 16 vCPUs, summing to 2.6 h.", "The learned potential PET-OMat, finite-difference Hessian to precondition DFT's relaxation, 3 runs (12 atoms): 7 to 13 s each on 4 vCPUs, summing to 28 s.", "VASP, SCAN relaxation, 3 runs (12 atoms, spin-polarised): from 13 min (288 k-points, 3 steps) to 29 min (5×5×5 k-mesh, 6 steps) on 16 vCPUs, summing to 59 min.", "VASP, SCAN single point with band energies (12 atoms, 288 k-points, bands at 104 k-points, spin-polarised): 17 min on 16 vCPUs (AMD EPYC).", "Together these used 68 vCPU-hours."]}}